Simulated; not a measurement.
{"formula": "LaFe2AsN", "space_group": "Cmcm", "property": "electric field gradients and quadrupole couplings", "method": {"name": "r²SCAN", "program": "dft", "known_error": "In our tests on 74 crystals, none a known magnet or with a U, 83 quadrupole couplings lay typically 10% from the measured ones, but small ones can be far off, and in four salts with nearly degenerate d orbitals Fe's Mössbauer splittings were mostly 1.6 to 3 times too large."}, "notes": ["The gradients are for atoms at rest. Vzz is the tensor's principal value of largest size. A coupling is the size of eQVzz/h, for the isotope's tabulated quadrupole moment Q (Stone, IAEA, INDC(NDS)-0833, 2021).", "The gradients are those of the magnetic state, whose order, uneven filling of the orbitals or slight distortion can give a site a gradient or an asymmetry that the structure's symmetry forbids. Where it makes a site's atoms differ, the largest is given. An NQR line leaves out the hyperfine field of that order, which would split it.", "The remaining notes are on the crystal's structure and ground state.", "r²SCAN can give a metal moments that are too large, or that the real one lacks, and can choose the wrong order."], "caution": "Some of these results are doubtful; see the notes after them.", "structure": {"cell": {"a": 3.733, "b": 11.125, "c": 7.447}, "sites": [["La", "4c", 0, 0.4615, 0.25], ["Fe", "8f", 0, 0.1702, 0.0452], ["As", "4c", 0, 0.7333, 0.25], ["N", "4a", 0, 0, 0]], "relaxed_in": "r²SCAN", "starting_structure": "a calculated one from the Materials Project"}, "values": {"sites": {"La": {"Vzz_1e21_V_per_m2": 8.01, "asymmetry": 0.01, "isotope": "139La", "quadrupole_coupling_size_MHz": 39.9, "highest_NQR_line_MHz": 8.55}, "Fe": {"Vzz_1e21_V_per_m2": 1.49, "asymmetry": 0.86}, "As": {"Vzz_1e21_V_per_m2": -5.06, "asymmetry": 0.65, "Vzz_axis": "along b", "isotope": "75As", "quadrupole_coupling_size_MHz": 38.1, "highest_NQR_line_MHz": 20.3}, "N": {"Vzz_1e21_V_per_m2": -0.58, "asymmetry": 0.52, "isotope": "14N", "quadrupole_coupling_size_MHz": 0.287, "highest_NQR_line_MHz": 0.253}}}, "ground_state": {"method": "r²SCAN", "program": "dft", "energy_above_hull_meV_per_atom": 3, "magnetic_order": "antiferromagnetic"}, "notes_on_the_results": {"notes": ["By Löwdin's projections, As's p orbital along the axis of Vzz holds 1.33 electrons, and the two across it 1.35 each on average. These counts move charge from anions to cations, so they compare only between sites with like neighbours, and to about 0.03 electron. So small an imbalance says little about the gradient.", "At La, Fe and N, a coarser mesh of k-points may change the gradient by up to a quarter, or by 0.04 × 10²¹ V/m² where it is small.", "Where the asymmetry is near 1, Vzz's sign and axis say little."]}, "run_times": {"this_property": ["r²SCAN single point with electric field gradients, 2 runs (20 atoms, spin-polarised): 31 s (300 k-points) and 84 s (576 k-points) on 16 vCPUs.", "r²SCAN single point (20 atoms, 300 k-points, spin-polarised): 96 s on 16 vCPUs (AMD EPYC).", "Together these used 56 vCPU-minutes."]}}